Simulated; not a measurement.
{"formula": "NiV2S4", "space_group": "Fd-3m", "property": "electric field gradients and quadrupole couplings", "method": {"name": "r²SCAN", "program": "dft", "known_error": "In our tests on 74 crystals, none a known magnet or with a U, 83 quadrupole couplings lay typically 10% from the measured ones, but small ones can be far off, and in four salts with nearly degenerate d orbitals Fe's Mössbauer splittings were mostly 1.6 to 3 times too large."}, "notes": ["The gradients are for atoms at rest. Vzz is the tensor's principal value of largest size. A coupling is the size of eQVzz/h, for the isotope's tabulated quadrupole moment Q (Stone, IAEA, INDC(NDS)-0833, 2021).", "The gradients are those of the magnetic state, whose order, uneven filling of the orbitals or slight distortion can give a site a gradient or an asymmetry that the structure's symmetry forbids. Where it makes a site's atoms differ, the largest is given. An NQR line leaves out the hyperfine field of that order, which would split it.", "The remaining notes are on the crystal's structure and ground state.", "Without a U, r²SCAN can turn an insulating sulfide or selenide with moments into a metal, as r²SCAN did GaV₄S₈ in our tests, though most such metals had no gap in HSE06 either.", "r²SCAN can give a metal moments that are too large, or that the real one lacks, and can choose the wrong order."], "caution": "Some of these results are doubtful; see the notes after them.", "structure": {"origin_choice": 2, "cell": {"a": 9.775}, "sites": [["Ni", "8a", 0.125, 0.125, 0.125], ["V", "16d", 0.5, 0.5, 0.5], ["S", "32e", 0.254, 0.254, 0.254]], "relaxed_in": "r²SCAN", "starting_structure": "a calculated one from the Alexandria database"}, "values": {"sites": {"Ni": {"Vzz_1e21_V_per_m2": 0.0}, "V": {"Vzz_1e21_V_per_m2": 1.3, "asymmetry": 0.0, "Vzz_axis": "along ⟨111⟩", "isotope": "51V", "quadrupole_coupling_size_MHz": 1.63, "highest_NQR_line_MHz": 0.349}, "S": {"Vzz_1e21_V_per_m2": 1.78, "asymmetry": 0.0, "isotope": "33S", "quadrupole_coupling_size_MHz": 2.98, "highest_NQR_line_MHz": 1.49}}}, "ground_state": {"method": "r²SCAN", "program": "dft", "energy_above_hull_meV_per_atom": 35, "magnetic_order": "ferrimagnetic"}, "notes_on_the_results": {"notes": ["Among the atoms of V, Vzz lies along 4 different directions.", "By Löwdin's projections, V's d orbitals hold 3.69 electrons, and dxy + dx²−y² − (dxz + dyz)/2 − dz² is 0.00, with z along the axis of Vzz. These counts move charge from anions to cations, so they compare only between sites with like neighbours, and to about 0.03 electron. A positive imbalance makes Vzz more positive, but uneven p orbitals, which aren't counted, often outweigh it.", "At S, a coarser mesh of k-points may change the gradient by up to a quarter, or by 0.04 × 10²¹ V/m² where it is small.", "The remaining notes are on the crystal's structure and ground state.", "Another structure of this formula, one from the Materials Project in space group C2/m, lies 26 meV per atom below the crystal."]}, "run_times": {"this_property": ["r²SCAN single point with electric field gradients (14 atoms, 9×9×9 k-mesh, spin-polarised): 20 s on 16 vCPUs (AMD EPYC).", "r²SCAN single point with electric field gradients (14 atoms, 7×7×7 k-mesh, spin-polarised): 40 s on 4 vCPUs (AMD EPYC).", "r²SCAN single point (14 atoms, 7×7×7 k-mesh, spin-polarised): 43 s on 4 vCPUs (AMD EPYC).", "Together these used 11 vCPU-minutes."]}}